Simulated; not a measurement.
{"stack_from_the_bottom_up": "Cu(111) | Cu2Al3(11-20)", "subject": "The electrical resistance and the adhesion of a clean, sharp join of two conductors, as at the floor of a via in a chip's wiring.", "series": ["Sharp joins with Cu(111) (what changes is the other conductor, and with it the match of the lattices)", "Sharp joins with Cu2Al3(11-20) (what changes is the other conductor, and with it the match of the lattices)"], "method": {"structure": "Plane-wave PAW r²SCAN in our DFT code, at 0 K, with a smooth cutoff centred on 450 eV and no spin–orbit coupling. The slab has 175 atoms and 109 Å², with vacuum beyond it and a dipole correction. Its crystals share one plane lattice, at which each bulk was relaxed along the normal. Each lead's outer planes keep that bulk's spacing, and the upper ones move as one block. The rest was relaxed with 8 k-points in the plane and 0.2 eV of Gaussian smearing, without spin.", "search": "The learned potentials PET-MAD-XS and PET-MAD proposed forms, in 360 relaxations and short anneals. Those varied each crystal's translation and twin, and the number of each lead's atoms at its face (by whole formula units), which come from or go to its bulk. 2 of 2 independent searches ended within 0.01 J/m² of PET-MAD's lowest. r²SCAN relaxed 8 forms, and the lowest that kept both leads' crystals whole is given. The faces, their terminations and orientation, and the repeat were chosen, and not searched. The interfaces were kept sharp, so mixing and reaction weren't tried.", "resistance": "Landauer transmission at zero bias between two semi-infinite perfect crystals, from plane-wave PAW DFT in our DFT code, in r²SCAN, PBEsol and LAK (the meta-GGA of Lebeda, Aschebrock and Kümmel), all on one structure. The junction's potential comes from a slab of 350 atoms, with about 15 Å or more of each crystal, k-points that span 38 Å or more, a Gaussian smearing of 0.1 eV and no search for lower electronic states. Each crystal's potential comes from a bulk run of its own. The plane waves fade out smoothly around 450 eV in r²SCAN, 360 eV in PBEsol and 570 eV in LAK. The conductance per area, G, is averaged over the electrons' energies at 300 K, with the atoms at rest, and is summed over 50 inequivalent k-points in r²SCAN, on a fixed mesh of 12×8. With G₁ and G₂ the perfect crystals' ballistic conductances, the specific resistance is 1/G − (1/G₁ + 1/G₂)/2, a formula that takes the arriving electrons' directions to be randomised. 1 fΩ m² is 10⁻¹⁵ Ω m².", "adhesion": "The work of adhesion parts two materials. A bare lead is left with a perfect, pure face, for which any atoms come from or go to its bulk. Each half keeps the stack's plane lattice, and was shaken and relaxed by r²SCAN, with no search for reconstructions. The energies are single points with 16 k-points and 0.15 eV of smearing, extrapolated to none, each with a search for lower electronic states, which tries other magnetic orders in r²SCAN only. PBEsol and RPBE use r²SCAN's structures, scaled evenly to their own mean volume of the two leads."}, "checks_and_errors": {"resistance": "This method missed its lab check. On sharp joins of 27 pairs of elemental metals, the main method differed from the resistances measured in cold, mostly sputtered multilayers by a factor of 1.8 on average, with 16 too high, and several off by over threefold. A magnet counted by a quarter of the sum of its two spins' resistances. Without the 4 pairs that mix most in those samples the mean factor was 1.6. Where two pairs' measurements differ by over 75%, it ordered them rightly 83% of the time. Through a layer of h-BN it was many orders of magnitude under the one measurement, whose transferred sheet may not have been in clean contact. We found no usable measurement for a conducting liner, a residue or a compound's join. As a second code, SIESTA with TBtrans repeated 88 of our smaller junctions in PBEsol, on the same structures and by the same formula. Of those, 53 had a liner or residue, and 81 were drawn at random. It gave no result on 2 more. It hadn't finished 2 more. Our DFT code's whole resistance differed from SIESTA's by a median 1.9%, and by at most 17%.", "adhesion": "Works of adhesion missed our lab check, on 12 similar pairs, nearly all with Cu. Clean cells at 0 K differed from the measurements, most of which were made hot, by 99% of their size on average (10 too high).", "our_tests_of_these_stacks": "In 12 stacks, longer leads with refined k-points moved the resistance by under 4%, but by 9% through graphene. In eight, denser k-points moved the work by under 1%. Relaxing 4 Å more of each lead moved the work by up to 3%, and the resistance by up to 4% in six joins and by 5, 9 and 21% through three crystalline films. In 12 joins drawn at random, a search of twice the effort from another seed found a form over 0.01 J/m² lower once, by 0.02 J/m². Another orientation can change both values far more. ", "limits": "A real join is often rough, mixed or contaminated. A small repeat has no widely spaced misfit dislocations, and fixes the crystals' orientation and strain."}, "layers_in_r²SCAN": {"lower Cu": {"crystal": "fcc", "surface_cells": 20, "principal_strains_in_the_plane_percent": [-0.4, -1.6], "strain_along_the_normal_percent": 0.7}, "upper Cu2Al3": {"crystal": "D513", "surface_cells": 3, "principal_strains_in_the_plane_percent": [1.6, 0.4], "strain_along_the_normal_percent": -0.7, "least_angle_between_its_closest_rows_and_those_of_the_crystal_below_deg": 13}, "atoms_added_to_the_lower_and_the_upper_lead's_perfect_face": [0, 0]}, "resistance": {"by_method": {"r²SCAN": {"specific_resistance_fOhm_m2": 1.1, "conductance_per_fOhm_m2": 0.4125, "perfect_crystal's_ballistic_conductance_per_fOhm_m2": {"lower Cu": 1.12, "upper Cu2Al3": 0.568}, "percent_of_channels_reflected": {"lower Cu": 63.1, "upper Cu2Al3": 27.4}, "percent_that_must_reflect_for_want_of_a_channel_at_the_same_wavevector_of_this_cell": {"lower Cu": 49.0, "upper Cu2Al3": 0.0}, "change_in_the_resistance_on_every_other_k_point_percent": 0.9}, "PBEsol": {"specific_resistance_fOhm_m2": 1.03, "conductance_per_fOhm_m2": 0.4342, "perfect_crystal's_ballistic_conductance_per_fOhm_m2": {"lower Cu": 1.12, "upper Cu2Al3": 0.608}, "percent_of_channels_reflected": {"lower Cu": 61.1, "upper Cu2Al3": 28.6}, "percent_that_must_reflect_for_want_of_a_channel_at_the_same_wavevector_of_this_cell": {"lower Cu": 46.0, "upper Cu2Al3": 0.0}, "change_in_the_resistance_on_every_other_k_point_percent": -0.6}, "LAK": {"specific_resistance_fOhm_m2": 1.11, "conductance_per_fOhm_m2": 0.4069, "perfect_crystal's_ballistic_conductance_per_fOhm_m2": {"lower Cu": 1.12, "upper Cu2Al3": 0.558}, "percent_of_channels_reflected": {"lower Cu": 63.5, "upper Cu2Al3": 27.1}, "percent_that_must_reflect_for_want_of_a_channel_at_the_same_wavevector_of_this_cell": {"lower Cu": 50.0, "upper Cu2Al3": 0.0}, "change_in_the_resistance_on_every_other_k_point_percent": 2.0}}, "range_across_methods_as_percent_of_their_mean": 7.5, "what_it_adds_to_a_via_of_10_by_10_nm_in_r²SCAN_ohm": 11.0, "specific_resistance_if_the_join_scattered_every_electron_at_random_from_r²SCAN's_leads_fOhm_m2": 1.33}, "adhesion": {"lower Cu | upper Cu2Al3": {"work_of_adhesion_J_m2": {"r²SCAN": 2.49, "PBEsol": 2.64, "RPBE": 1.89}, "work_functions_of_the_parted_faces_in_r²SCAN_eV": {"lower half": 4.9, "upper half": 4.55}}}, "other_low_forms": [{"r²SCAN_energy_over_the_given_form_J_m2": 0.026, "r²SCAN_specific_resistance_fOhm_m2": 1.1}], "bonds_and_charges_in_r²SCAN": {"lower Cu | upper Cu2Al3": {"spacing_of_the_two_first_layers_A": 2.12, "their_ranges_of_heights_A": [0.36, 0.14], "pairs_of_the_two_materials": {"Cu-Al": {"shortest_A": 2.36, "within_3.04_A": {"per_nm2": 26.7, "mean_A": 2.63}}, "Cu-Cu": {"shortest_A": 2.41, "within_3.17_A": {"per_nm2": 16.6, "mean_A": 2.65}}}, "atoms_at_the_interface": {"lower Cu": {"Cu": {"atoms": 20, "mean_bader_charge_e": -0.23}}, "upper Cu2Al3": {"Al": {"atoms": 9, "mean_bader_charge_e": 1.44}, "Cu": {"atoms": 6, "mean_bader_charge_e": -1.46}}}}, "the leads' deeper relaxed planes": {"lower Cu": {"Cu": {"atoms": 40, "mean_bader_charge_e": 0.0}}, "upper Cu2Al3": {"Al": {"atoms": 18, "mean_bader_charge_e": 1.42}, "Cu": {"atoms": 12, "mean_bader_charge_e": -2.09}}}, "net_bader_charge_e_per_nm2": {"lower Cu": -4.3, "upper Cu2Al3": 4.3}}, "structure": {"about": "The relaxed slab. Its first 40 atoms and its next 30 are perfect crystal, which the lower and the upper lead continue.", "cell_A": [[8.7206, 0.0, 0.0], [-0.0367, 12.4474, 0.0], [0.0, 0.0, 32.0]], "atoms_A": [["Cu", 2.945, 4.993, 8.579], ["Cu", 5.122, 6.238, 8.579], ["Cu", 7.298, 7.483, 8.579], ["Cu", 0.754, 8.727, 8.579], ["Cu", 2.93, 9.972, 8.579], ["Cu", 5.107, 11.217, 8.579], ["Cu", 7.32, 0.014, 8.579], ["Cu", 0.776, 1.259, 8.579], ["Cu", 2.952, 2.504, 8.579], ["Cu", 5.129, 3.748, 8.579], ["Cu", 7.305, 4.993, 8.579], ["Cu", 0.761, 6.238, 8.579], ["Cu", 2.938, 7.483, 8.579], ["Cu", 5.114, 8.727, 8.579], ["Cu", 7.291, 9.972, 8.579], ["Cu", 0.747, 11.217, 8.579], ["Cu", 2.96, 0.014, 8.579], ["Cu", 5.136, 1.259, 8.579], ["Cu", 7.313, 2.504, 8.579], ["Cu", 0.769, 3.748, 8.579], ["Cu", 3.681, 6.242, 6.5], ["Cu", 5.858, 7.486, 6.5], ["Cu", 8.034, 8.731, 6.5], ["Cu", 1.49, 9.976, 6.5], ["Cu", 3.667, 11.22, 6.5], ["Cu", 5.88, 0.018, 6.5], ["Cu", 8.056, 1.263, 6.5], ["Cu", 1.512, 2.507, 6.5], ["Cu", 3.689, 3.752, 6.5], ["Cu", 5.865, 4.997, 6.5], ["Cu", 8.042, 6.242, 6.5], ["Cu", 1.498, 7.486, 6.5], ["Cu", 3.674, 8.731, 6.5], ["Cu", 5.851, 9.976, 6.5], ["Cu", 8.027, 11.22, 6.5], ["Cu", 1.52, 0.018, 6.5], ["Cu", 3.696, 1.263, 6.5], ["Cu", 5.873, 2.507, 6.5], ["Cu", 8.049, 3.752, 6.5], ["Cu", 1.505, 4.997, 6.5], ["Al", 3.614, 2.899, 23.102], ["Al", 6.509, 7.048, 23.102], ["Al", 0.683, 11.197, 23.102], ["Al", 1.623, 8.357, 23.102], ["Al", 4.555, 0.059, 23.102], ["Al", 7.449, 4.208, 23.102], ["Al", 2.673, 5.74, 23.102], ["Al", 5.568, 9.889, 23.102], ["Al", 8.499, 1.591, 23.102], ["Cu", 0.187, 6.342, 23.102], ["Cu", 3.082, 10.491, 23.102], ["Cu", 6.013, 2.193, 23.102], ["Cu", 4.11, 7.755, 23.102], ["Cu", 7.004, 11.904, 23.102], ["Cu", 1.215, 3.606, 23.102], ["Al", 0.701, 4.974, 25.139], ["Al", 3.596, 9.123, 25.139], ["Al", 6.527, 0.825, 25.139], ["Al", 7.431, 10.432, 25.139], ["Al", 1.642, 2.133, 25.139], ["Al", 4.536, 6.282, 25.139], ["Al", 8.481, 7.814, 25.139], ["Al", 2.655, 11.963, 25.139], ["Al", 5.586, 3.665, 25.139], ["Cu", 5.995, 8.416, 25.139], ["Cu", 0.205, 0.118, 25.139], ["Cu", 3.1, 4.267, 25.139], ["Cu", 1.197, 9.829, 25.139], ["Cu", 4.128, 1.531, 25.139], ["Cu", 7.022, 5.68, 25.139], ["Cu", 0.713, 1.247, 14.788], ["Cu", 2.949, 2.574, 14.835], ["Cu", 5.023, 3.793, 14.699], ["Cu", 7.293, 4.856, 14.824], ["Cu", 0.662, 6.274, 14.827], ["Cu", 2.903, 7.557, 14.948], ["Cu", 5.018, 8.757, 14.767], ["Cu", 7.208, 9.868, 14.688], ["Cu", 0.706, 11.218, 14.918], ["Cu", 2.973, 0.141, 14.711], ["Cu", 5.151, 1.281, 14.778], ["Cu", 7.273, 2.442, 14.963], ["Cu", 0.788, 3.71, 14.822], ["Cu", 2.874, 5.145, 14.836], ["Cu", 5.16, 6.243, 14.713], ["Cu", 7.229, 7.435, 14.826], ["Cu", 0.736, 8.737, 14.791], ["Cu", 2.861, 10.105, 14.846], ["Cu", 5.069, 11.236, 15.052], ["Cu", 7.271, 12.345, 14.842], ["Cu", 1.489, 2.483, 12.732], ["Cu", 3.631, 3.783, 12.7], ["Cu", 5.846, 5.003, 12.682], ["Cu", 7.997, 6.215, 12.733], ["Cu", 1.472, 7.469, 12.758], ["Cu", 3.611, 8.747, 12.735], ["Cu", 5.79, 9.99, 12.709], ["Cu", 8.01, 11.199, 12.73], ["Cu", 1.484, 0.0, 12.732], ["Cu", 3.686, 1.306, 12.695], ["Cu", 5.861, 2.514, 12.72], ["Cu", 8.031, 3.712, 12.754], ["Cu", 1.462, 4.992, 12.737], ["Cu", 3.646, 6.268, 12.739], ["Cu", 5.835, 7.514, 12.696], ["Cu", 8.015, 8.697, 12.696], ["Cu", 1.454, 9.98, 12.747], ["Cu", 3.649, 11.232, 12.749], ["Cu", 5.851, 0.002, 12.762], ["Cu", 8.009, 1.239, 12.756], ["Cu", 2.204, 3.749, 10.648], ["Cu", 4.386, 5.01, 10.639], ["Cu", 6.568, 6.25, 10.633], ["Cu", 0.026, 7.474, 10.648], ["Cu", 2.188, 8.728, 10.658], ["Cu", 4.366, 9.981, 10.646], ["Cu", 6.553, 11.224, 10.654], ["Cu", 0.044, 0.017, 10.655], ["Cu", 2.221, 1.259, 10.644], ["Cu", 4.401, 2.521, 10.636], ["Cu", 6.582, 3.752, 10.643], ["Cu", 0.025, 4.988, 10.656], ["Cu", 2.204, 6.239, 10.657], ["Cu", 4.376, 7.495, 10.651], ["Cu", 6.561, 8.742, 10.633], ["Cu", 0.018, 9.974, 10.644], ["Cu", 2.194, 11.218, 10.656], ["Cu", 4.409, 0.02, 10.658], ["Cu", 6.579, 1.26, 10.656], ["Cu", 0.036, 2.497, 10.659], ["Al", 3.694, 9.132, 16.868], ["Al", 6.429, 0.811, 16.87], ["Al", 0.697, 4.977, 16.87], ["Al", 1.531, 2.194, 16.906], ["Al", 4.361, 6.322, 16.94], ["Al", 7.465, 10.51, 16.945], ["Al", 2.627, 11.886, 16.944], ["Al", 5.747, 3.614, 16.942], ["Al", 8.608, 7.761, 16.906], ["Cu", 0.156, 0.135, 17.001], ["Cu", 3.169, 4.118, 17.009], ["Cu", 6.105, 8.369, 16.962], ["Cu", 4.02, 1.568, 16.972], ["Cu", 6.943, 5.835, 16.999], ["Cu", 1.253, 9.826, 17.008], ["Al", 0.683, 11.201, 18.971], ["Al", 3.599, 2.858, 19.007], ["Al", 6.522, 7.087, 19.004], ["Al", 7.42, 4.242, 18.985], ["Al", 1.613, 8.346, 18.993], ["Al", 4.515, 0.061, 18.96], ["Al", 8.514, 1.604, 18.991], ["Al", 2.7, 5.708, 18.992], ["Al", 5.61, 9.884, 18.953], ["Cu", 6.021, 2.152, 18.997], ["Cu", 0.207, 6.295, 18.99], ["Cu", 3.093, 10.43, 18.984], ["Cu", 1.194, 3.656, 18.989], ["Cu", 4.103, 7.794, 18.996], ["Cu", 6.994, 11.965, 18.984], ["Al", 6.527, 0.823, 21.049], ["Al", 0.701, 4.974, 21.052], ["Al", 3.595, 9.124, 21.049], ["Al", 4.527, 6.287, 21.05], ["Al", 7.414, 10.443, 21.038], ["Al", 1.626, 2.137, 21.048], ["Al", 5.597, 3.66, 21.05], ["Al", 8.496, 7.812, 21.048], ["Al", 2.672, 11.953, 21.039], ["Cu", 3.097, 4.25, 21.044], ["Cu", 5.989, 8.41, 21.042], ["Cu", 0.204, 0.097, 21.034], ["Cu", 7.026, 5.698, 21.043], ["Cu", 1.197, 9.852, 21.035], ["Cu", 4.133, 1.538, 21.044]]}, "run_times": ["r²SCAN relaxation of a bulk crystal, in our DFT code (1 atoms): 5 s on 8 vCPUs (AMD EPYC).", "r²SCAN relaxation of a bulk crystal, in our DFT code (5 atoms): 21 s on 16 vCPUs (AMD EPYC).", "r²SCAN relaxation of the bulk crystals on their common plane lattice, in our DFT code (5 atoms): 59 s on 16 vCPUs (AMD EPYC).", "search for the stack's forms with the learned potentials PET-MAD-XS and PET-MAD, 2 runs (175 atoms): 782 to 882 s each on 16 vCPUs (AMD EPYC).", "r²SCAN relaxation of the stack, in our DFT code, 8 runs (172 to 180 atoms): 177 to 876 s each on 32 vCPUs (AMD EPYC, Intel Xeon).", "r²SCAN single point of a strained bulk crystal, in our DFT code, 2 runs (1 to 5 atoms): 41 to 86 s each on 16 vCPUs (AMD EPYC).", "r²SCAN single point, in our DFT code, 2 runs (175 atoms): 67 to 74 s each on one H100.", "r²SCAN relaxation of one of the parted halves, in our DFT code, 2 runs (75 to 100 atoms): 153 to 240 s each on 16 vCPUs (Intel Xeon).", "r²SCAN single point, in our DFT code, 2 runs (75 to 100 atoms): 919 to 1,102 s each on 16 vCPUs (AMD EPYC, Intel Xeon).", "PBEsol relaxation of a bulk crystal, in our DFT code (1 atoms): 5 s on 8 vCPUs (AMD EPYC).", "PBEsol relaxation of a bulk crystal, in our DFT code (5 atoms): 71 s on 16 vCPUs (Intel Xeon).", "PBEsol single point, in our DFT code, 2 runs (75 to 100 atoms): 167 to 390 s each on 16 vCPUs (AMD EPYC).", "RPBE relaxation of a bulk crystal, in our DFT code (1 atoms): 5 s on 8 vCPUs (AMD EPYC).", "RPBE relaxation of a bulk crystal, in our DFT code (5 atoms): 80 s on 16 vCPUs (Intel Xeon).", "RPBE single point, in our DFT code, 2 runs (75 to 100 atoms): 444 to 578 s each on 16 vCPUs (AMD EPYC, Intel Xeon).", "PBEsol single point, in our DFT code (175 atoms): 32 s on one H100.", "RPBE single point, in our DFT code (175 atoms): 31 s on one H100.", "r²SCAN transmission in our DFT code, 2 runs (350 atoms): 169 to 172 s each on one H100.", "PBEsol transmission in our DFT code (350 atoms): 148 s on one H100.", "LAK transmission in our DFT code (350 atoms): 264 s on one H100."]}